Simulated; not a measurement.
{"formula": "C28H32B2N8O2S4U", "space_group": "P-1", "property": "Bader charges", "method": {"name": "r²SCAN+rVV10, with Bader's analysis of the density", "program": "our DFT code", "known_error": "In our tests on over 100 crystals, our DFT code's and VASP's mean charges of an element differed by 0.01 e in the median, and by about 0.3 e at most, in perchlorates, where our DFT code's match a calculation with all the electrons."}, "notes": ["Sites are numbered by element in the order of the structure's list, and are given only where an element's atoms differ by 0.05 e or more.", "A Bader charge is not an oxidation state: in a salt it's usually smaller, and in an alloy it also counts how the atoms share the space.", "Our own script averages the atoms' charges, and gives any maximum of the density on a bond between two like atoms of a non-metal or metalloid to those atoms.", "The values leave out spin–orbit coupling.", "The remaining notes are on the crystal's structure and ground state.", "With spin–orbit coupling a gap in r²SCAN+rVV10 is usually too narrow, so it needn't be nearer the real one than the gap without."], "caution": "The crystal's structure or ground state is in some doubt; see the notes after the results.", "structure": {"cell": {"a": 7.455, "b": 8.505, "c": 13.089, "alpha": 83.58, "beta": 79.43, "gamma": 79.69}, "sites": [["N", "2i", 0.1146, 0.9873, 0.3004], ["N", "2i", 0.1586, 0.8669, 0.7015], ["N", "2i", 0.2824, 0.5361, 0.9769], ["N", "2i", 0.3272, 0.6614, 0.8213], ["H", "2i", 0.1217, 0.6808, 0.6133], ["H", "2i", 0.1184, 0.5577, 0.1246], ["H", "2i", 0.1372, 0.5637, 0.4447], ["H", "2i", 0.1406, 0.3999, 0.615], ["H", "2i", 0.2249, 0.1368, 0.3871], ["H", "2i", 0.2408, 0.3121, 0.934], ["H", "2i", 0.248, 0.786, 0.2258], ["H", "2i", 0.2723, 0.373, 0.1069], ["H", "2i", 0.2977, 0.7918, 0.3535], ["H", "2i", 0.296, 0.469, 0.736], ["H", "2i", 0.3589, 0.5517, 0.1199], ["H", "2i", 0.3644, 0.4832, 0.2918], ["H", "2i", 0.3955, 0.9172, 0.2471], ["H", "2i", 0.3853, 0.1662, 0.6305], ["H", "2i", 0.3785, 0.9086, 0.5217], ["H", "2i", 0.4178, 0.8972, 0.7582], ["U", "1a", 0, 0, 0], ["B", "2i", 0.3548, 0.7928, 0.7285], ["C", "2i", 0.049, 1.0029, 0.7333], ["C", "2i", 0.0608, 0.7913, 0.6476], ["C", "2i", 0.1088, 0.1189, 0.3539], ["C", "2i", 0.2426, 0.4591, 0.4523], ["C", "2i", 0.2453, 0.3692, 0.5477], ["C", "2i", 0.2563, 0.5024, 0.0894], ["C", "2i", 0.2742, 0.8623, 0.2809], ["C", "2i", 0.2663, 0.4316, 0.9075], ["C", "2i", 0.2934, 0.5101, 0.8112], ["C", "2i", 0.3192, 0.6764, 0.9239], ["C", "2i", 0.3733, 0.4136, 0.3659], ["C", "2i", 0.3832, 0.2372, 0.5564], ["C", "2i", 0.4845, 0.8045, 0.53], ["C", "2i", 0.4877, 0.7202, 0.6282], ["O", "2i", 0.079, 0.1567, 0.0512], ["S", "2i", 0.1015, 0.1434, 0.8032], ["S", "2i", 0.3563, 0.8375, 0.9812]], "relaxed_in": "r²SCAN+rVV10", "starting_structure": "a measured one from the Crystallography Open Database"}, "values": {"mean_charges_e": {"N": -1.39, "H": 0.03, "U": 2.68, "B": 2.09, "C": 0.21, "O": -0.94, "S": -0.18}, "charges_of_unlike_sites_e": {"N1": -1.31, "N2": -1.46, "N3": -1.32, "N4": -1.47, "H1": 0.11, "H2": 0.07, "H3": 0.03, "H4": 0.03, "H5": 0.14, "H6": 0.16, "H7": 0.08, "H8": 0.08, "H9": 0.06, "H10": 0.11, "H11": 0.06, "H12": 0.02, "H13": 0.08, "H14": 0.06, "H15": 0.03, "H16": -0.61, "C1": 0.82, "C2": 0.41, "C3": 0.38, "C4": -0.06, "C5": -0.07, "C6": 0.32, "C7": 0.31, "C8": 0.37, "C9": 0.4, "C10": 0.8, "C11": -0.06, "C12": -0.06, "C13": -0.08, "C14": -0.55}, "mean_basin_volumes_Å3": {"N": 11.5, "H": 6.6, "U": 16.8, "B": 2.1, "C": 10.7, "O": 18.1, "S": 29.1}}, "ground_state": {"method": "r²SCAN+rVV10", "program": "our DFT code", "energy_above_hull_meV_per_atom": 216, "magnetic_order": "none"}, "notes_on_the_results": {"notes": ["The basins leave out 3% of the cell, where the density is under 0.001 electrons per bohr³.", "The remaining notes are on the crystal's structure and ground state.", "In our tests on crystals of molecules, so narrow a gap in r²SCAN+rVV10 was typically 25 to 40% narrower than HSE06's, which may itself be too narrow."]}, "run_times": {"this_property": ["Our DFT code, r²SCAN+rVV10 single point with Bader charges (77 atoms, 60 k-points): 52 s on 16 vCPUs (AMD EPYC)."]}}